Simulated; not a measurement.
{"formula": "Ag2In5", "space_group": "I4/mmm", "property": "optical response and colour of a metal", "method": {"name": "r²SCAN", "program": "dft", "known_error": "In our tests on 21 metals, its reflectance near 633 nm missed the measured one by 4 percentage points in the median, but by 19 to 28 in copper, TiN and AuAl₂, and in an earlier test by 38 in VN."}, "notes": ["The spectrum is that of independent particles, without local fields or spin–orbit coupling. The free electrons' damping isn't calculated, but taken as 0.1 eV. The transitions between bands are smeared by 0.1 eV, and their lifetimes, which would smooth peaks and dips, are left out.", "A reflectance is a flat surface's at normal incidence, and the colour is that of its mirror reflection in daylight. They and ε are means over polarisations. The film is free-standing and has that mean ε, and the sunlight is AM1.5G. The sphere is far smaller than the wavelength, and a value for a range is a mean over photon energy.", "r²SCAN puts the filled d bands of Ag too high, so any transitions from them begin too low, in a true metal by some tenths of an eV.", "The lowest plasmon is taken as the first energy at which ε₁ rises through zero with an ε₂ under 2, or under 5 if that zero is sharp. The strongest peak of energy loss can lie far higher. Over 8 eV ε₁ often grazes zero, so the plasmon can be many eV wide, and another zero could have counted. Its energy hasn't been tested against measurement."], "structure": {"cell": {"a": 3.396, "c": 28.316}, "sites": [["Ag", "4e", 0, 0, 0.2772], ["In", "2a", 0, 0, 0], ["In", "4e", 0, 0, 0.161], ["In", "4e", 0, 0, 0.4185]], "relaxed_in": "r²SCAN", "starting_structure": "a calculated one from the Alexandria database"}, "values": {"unscreened_plasma_energy_of_free_electrons_eV": 8.05, "least_unscreened_plasma_energy_over_polarisations_eV": 7.09, "polarisation_of_plasmon_and_onset": "across c", "lowest_plasmon_eV": 10.59, "interband_onset_eV": null, "reflectance_percent": {"450 nm": 89, "550 nm": 89, "633 nm": 89, "650 nm": 89}, "permittivity_at_633_nm": {"ε1": -38, "ε2": 15}, "interband_ε2": {"0.5 eV": 170, "0.75 eV": 120, "1 eV": 61, "1.25 eV": 44, "1.5 eV": 29, "2 eV": 14, "3 eV": 4.1, "5 eV": 1.5}, "plasmonic_quality_−ε1/ε2_at_633_nm": 2.5, "colour_CIELAB": {"L*": 96, "a*": 0, "b*": 0, "C*": 0}, "sunlight_absorbed_by_an_opaque_piece_percent": 11, "daylight_through_a_10_nm_film_percent": 16, "width_of_hyperbolic_range_eV": 0.0, "absorption_of_a_small_sphere_in_water_um2_per_um3": {"400 to 700 nm": 4.4, "700 to 1350 nm": 1.0}, "mean_interband_ε2_from_800_to_2500_nm": 79}, "ground_state": {"method": "r²SCAN", "program": "dft", "energy_above_hull_meV_per_atom": 70, "magnetic_order": "none"}, "notes_on_the_results": {"notes": ["The free electrons' plasma energy is 8.05 eV (8.5 across c and 7.1 along c). The plasmon is given for light polarised across c, where the crystal conducts best. With the transitions between bands, the lowest plasmon lies at 10.59 eV, where that polarisation's ε₁ rises through zero and ε₂, with the free electrons' part, is 0.51.", "For light polarised across c, the ε₂ of the transitions between bands is already over 1 at 0.3 eV, the lowest energy that is looked at, so no onset is given. A clear window, in which it stays under 1 just above the plasmon, is looked for only where the plasmon lies under 5 eV.", "The absorption of a small sphere of it in water has no strong, clear peak between 0.5 and 5 eV, but rises to 229 μm² per μm³ by 5 eV. The sphere's plasmon needs ε₁ near −3.5 and a small ε₂."]}, "run_times": {"this_property": ["r²SCAN single point with independent-particle optics (7 atoms, 400 k-points, 100-point k-mesh for the optics, 101 bands, k·p interpolation between the k-points): 55 s on 4 vCPUs (AMD EPYC)."]}}